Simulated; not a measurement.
{"formula": "CeSi3N5", "space_group": "P2_12_12_1", "property": "magnetic ordering temperature, exchange couplings and magnons", "method": {"name": "r²SCAN fit to collinear orders' energies, with a classical Monte Carlo", "program": "The DFT code and UppASD 6.0.2", "known_error": "Our tests had too few crystals with such spins to give its error."}, "notes": ["These values belong to the calculated collinear order, which may well not be the real one, and another order would have others.", "The Curie–Weiss temperature is much rougher than an ordering temperature, and can have the wrong sign where couplings compete.", "With the same couplings, quantum spins S would have mean-field and Curie–Weiss temperatures (S + 1)/S times as large as these classical ones.", "The remaining notes are on the crystal's structure and ground state.", "r²SCAN leaves the 4f electron of trivalent Ce at the Fermi level, which can make an insulator a metal. A partly filled 4f shell has several states in r²SCAN, and a calculation can end in one that is up to 0.1 eV per atom above the lowest.", "r²SCAN can choose the wrong magnetic order, or give one to a crystal that really has none."], "caution": "The crystal's structure or ground state is in some doubt; see the notes after the results.", "structure": {"cell": {"a": 4.794, "b": 7.836, "c": 11.252}, "sites": [["Ce", "4a", 0.0005, 0.059, 0.1698], ["Si", "4a", 0.0128, 0.1621, 0.8395], ["Si", "4a", 0.018, 0.2933, 0.5832], ["Si", "4a", 0.0213, 0.4674, 0.0412], ["N", "4a", 0.044, 0.342, 0.921], ["N", "4a", 0.1644, 0.2065, 0.7057], ["N", "4a", 0.1699, 0.3902, 0.1678], ["N", "4a", 0.1825, 0.9819, 0.9073], ["N", "4a", 0.2009, 0.6504, 0.9905]], "relaxed_in": "r²SCAN", "starting_structure": "a calculated one from the Materials Project"}, "values": {"curie_temperature_K": null}, "ground_state": {"method": "r²SCAN", "program": "dft", "energy_above_hull_meV_per_atom": 0, "magnetic_order": "ferromagnetic", "kind_of_order_is_decided_in_this_method": false}, "notes_on_the_results": {"notes": ["Because of the f moments of Ce, none of the figures below is given as a value.", "The couplings are from the energies of collinear orders, with the relaxed crystal held. 14 runs were made, in cells of up to 72 atoms, of which 1 is left out, for moments that changed their sizes or directions. The k-meshes have 24 to 48 points.", "They are fitted to E = −Σ J e·e over pairs of unit vectors, so a positive J favours parallel spins. There are 7 couplings, out to 6.6 Å, which take in those of longer bonds. The fit has no separate term for one bond within that reach. The fit misses the energies by 0.00 meV per spin, where those energies span 0.15 meV per spin. The spins are Ce 1.0 μB, by the orders' net moments. Spin–orbit coupling is left out, and the functional describes the f moments of Ce badly, so what follows may be far from the truth.", "The chief couplings in meV, each with the first atom's number of such neighbours: Ce–Ce +0.01 (2 at 4.31 Å), +0.03 (2 at 4.79 Å), 0.00 (2 at 5.41 Å), +0.01 (4 at 6.18 Å), +0.02 (2 at 6.45 Å), +0.01 (2 at 6.62 Å).", "All of one atom's couplings add up to: Ce +0.20 meV.", "In the model this order is stable against every small turn, so no spiral, canting or other order lies lower.", "In a classical Monte Carlo (UppASD) it orders at 0.59 K, against 0.76 K in mean field. The Curie–Weiss temperature is +0.76 K.", "Magnons, by UppASD's linear spin-wave theory without anisotropy: their band is 0.64 meV wide, and the stiffness D of ħω = Dq² is 1.9 meV Å², the geometric mean of three principal values that run from 1.2 to 2.7. That is an exchange stiffness A of 0.01 pJ/m.", "The remaining notes are on the crystal's structure and ground state.", "The magnetic order is undecided, since the lowest states are too close to rank with confidence.", "Beside the open 4f shell of trivalent Ce, the gap in r²SCAN usually opens at the 4f levels, and one of this size was typically a third of HSE06's in our tests."]}, "run_times": {"this_property": ["r²SCAN single point, 13 runs (spin-polarised): from 2.2 min (36 atoms, 48 k-points) to 18 min (72 atoms, 36 k-points) on 16 vCPUs (AMD EPYC), summing to 98 min.", "r²SCAN single point (72 atoms, 36 k-points, spin-polarised): 25 min on 32 vCPUs (AMD EPYC).", "r²SCAN single point, with its SCF unconverged (72 atoms, 36 k-points, spin-polarised): 25 min on 16 vCPUs (AMD EPYC).", "UppASD, classical Heisenberg Monte Carlo temperature scan with the model's ground state and spin waves (4 spins and 28 couplings per cell, supercells of some thousands of spins): 24 s on 16 vCPUs (AMD EPYC).", "Together these used 46 vCPU-hours."]}}